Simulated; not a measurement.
{"step": "SiHCl3* → SiHCl2* + Cl*", "covered_by": "I*, 8 in the cell, or 5.2 a nm²", "face": "NbSi₂(10-12)", "about": "Part of a network of reactions for the thermal atomic layer deposition of NbSi2 on itself. The slab was cut from the crystal at rev-vdW-DF2's lattice (a = 4.810, c = 6.607 Å), and is 7.6 Å thick, with its lowest 52% of atoms held and Si outermost. In rev-vdW-DF2 it had the lowest surface energy, by only 1 to 3%, of 24 endings of 6 low-index faces that aren't polar, each in its smallest cell, at chemical potentials midway between those of the film's equilibria with its two neighbouring solids. In rev-vdW-DF2's tests of this slab with Cl, CO and an adatom, a finer k-mesh than the energies' moved an energy of adsorption by up to 0.006 eV (0.5%), a wider cell (where the site was the same) by 0.01 eV (1.0%), and more held layers by 0.03 eV (2.5%), where the percentages are of those energies' mean size.", "method": "Plane-wave PAW DFT in our DFT code. rev-vdW-DF2 made the structures and vibrations, from starts that learned potentials proposed, and r²SCAN+rVV10, optB88-vdW and RPBE are single points on those structures. optB88-vdW is close kin to rev-vdW-DF2, so their agreement shows little. RPBE has no dispersion, so it binds large fragments too weakly, to the slab and to each other. A star marks what is adsorbed. Energies are electronic, with no zero-point energy unless they say so. PET-MAD ran with D3 dispersion. The slab is Nb27Si60, with its lowest 45 atoms held, in a cell of 1.53 nm² by 25 Å, with a dipole correction. Its k-mesh is 2×2 shifted for structures and 3×3 shifted for energies, which are extrapolated from a Gaussian smearing of 0.2 eV. Each energy had a search for lower electronic states. rev-vdW-DF2's also tested for a magnet, and the other methods have spin only where it found one. In a bond or a structure the slab's atoms are marked (s) and the layer's (l), and z is from the slab's highest atom under the layer alone. Atoms count as bonded within 1.22 times the sum of their covalent radii plus 0.1 Å, and hollows of different stacking aren't told apart. Wavenumbers are with the slab held still, so by the reduced mass the stretch of a bond to one of its atoms is too low, by up to about half where that atom is much the lighter. The layer is held still too, so the stretch of a heavy atom's bond to one of its light atoms can be several times too low. The layer's copies are spectators, and whatever the equation names is added to them. Every structure has that same count, which stay whole on the slab but are arranged anew, and its energy is taken against the layer alone, as its own search arranged it, which needn't be the lowest way. What is added can squeeze the spectators into the rest of a small cell, which can cost more than on a wide face at this coverage. Only a metal atom that is added, bare or in a complex, may bond to spectators, and not if one of its ligands is their like. Any other bond to one counts as another species, and so as another step. Whether such a layer would form, or last at a process's temperature, isn't tested here. Each reactant and product is at its lowest found, in a cell of its own with the whole layer. But SiHCl3* was sought by landing the free molecule, so a lower form may lie behind a barrier. A path may pass through such a form, and the values still count from the given one.", "the_layer_alone_in_rev-vdW-DF2": {"copies_by_their_bonds": {"I to 1 Nb and 1 Si": 6, "I to 1 Si": 2}}, "search": "The learned potential PET-MAD began 18 scans and 40 guesses with the bonds half made, tried tops in 80 further arrangements of the spectators, and refined the lowest. DFT tried 1 of its lowest paths, and a lower one may exist. Moves between sites, of the spectators too, are taken to be faster than the step.", "known_errors": ["Against 15 barriers of small molecules on Ru, Rh, Ir and NiAl, derived from measurements (three are those of functionals that match molecular beams, one of them RPBE), the mean absolute error was 0.41 eV (46% of the mean size) in rev-vdW-DF2, 0.50 (55%) in r²SCAN+rVV10, 0.35 (39%) in optB88-vdW and 0.16 (18%) in RPBE. On average rev-vdW-DF2 put the 7 from the gas 0.56 eV (77%) too low, the 5 splittings on the surface 0.29 eV (31%) too low and the 3 recombinations 0.28 eV (22%) too high. In rev-vdW-DF2, 29 differences between them of over 0.2 eV (0.87 on average) were 58% off, and 86% had the right sign. So rev-vdW-DF2 missed our pass mark (0.2 eV and 25%, with differences under 50% off and 85% right in sign). RPBE met it. Trends between faces are barely tested. No measured case had a halogen, a precursor or a large ligand, or was on Mo or a silicide.", "That check is of clean faces. Among spectators only two values were checked, water's binding among O on Ru and CO's barrier to burning among O on Rh (with 0.44 of a layer, against the measured 0.5), and the mean absolute error was 0.18 eV (20% of the mean size) in rev-vdW-DF2, 0.33 (37%) in r²SCAN+rVV10, 0.18 (21%) in optB88-vdW and 0.27 (30%) in RPBE. These are too few for a pass.", "A lower arrangement may exist. A fragment that is no step's reactant has seldom had such a start.", "Of 161 random states and tops on covered faces, a search twice as long from another seed found one lower by over 0.1 eV for 29 (18%), by 1.12 eV at most, and only a higher one for 25. It found one for 1 of the 2 that had none.", "In 14 random cases with no spin in the narrower cells, VASP's r²SCAN+rVV10 gave the saddles' heights over their two ends within 0.008 eV of this program's on average (1.0% of their mean size), and 0.04 eV at worst."], "outcome": "The top is a saddle that was converged on DFT's forces, with a negative curvature along its mode. DFT relaxations from its two sides gave the structures before and after it. Those could stop at 0.05 eV/Å, so either may be a shelf and no true minimum.", "top_above_the_reactants_eV": {"covered": {"rev-vdW-DF2": 1.58, "r²SCAN+rVV10": 1.71, "optB88-vdW": 1.69, "RPBE": 2.19, "range": "0.61 eV, 34% of their mean size (0.13 eV without RPBE)"}}, "top_above_the_free_molecule_eV": {"covered": {"rev-vdW-DF2": 1.06, "r²SCAN+rVV10": 1.16, "optB88-vdW": 1.03, "RPBE": 2.52, "range": "1.49 eV, 103% of their mean size (0.13 eV without RPBE)", "signs": "agree"}}, "top_above_the_products_eV": {"covered": {"rev-vdW-DF2": 2.1, "r²SCAN+rVV10": 2.19, "optB88-vdW": 2.22, "RPBE": 2.33, "range": "0.23 eV, 10% of their mean size (0.12 eV without RPBE)"}}, "reaction_energy_eV": {"covered": {"rev-vdW-DF2": -0.51, "r²SCAN+rVV10": -0.48, "optB88-vdW": -0.53, "RPBE": -0.14, "range": "0.39 eV, 94% of their mean size (0.05 eV without RPBE)", "signs": "agree"}}, "rates": {"about": "By transition-state theory, at kT/h over the highest in free energy of the top and the two sides, with no tunnelling, diffusion or count of equivalent paths. Where two fragments meet, a constant is per site, and is to be multiplied by both coverages. The adsorbate's atoms vibrate harmonically on a rigid slab, with imaginary modes and those under 50 cm⁻¹ raised to that, which understates the entropy of what is loosely bound. They leave out the layer's own vibrations and the entropy of its arrangements.", "°C": [200, 300, 400], "forward": {"rev-vdW-DF2_zero_point_change_to_the_top_eV": -0.03, "rev-vdW-DF2_prefactor_over_the_top_at_300_°C_per_s": "3.9e+11", "log10_rate_constant_per_s": {"rev-vdW-DF2": [-4.9, -2.0, 0.0], "r²SCAN+rVV10": [-6.3, -3.1, -0.9], "optB88-vdW": [-6.1, -3.0, -0.8], "RPBE": [-11.4, -7.4, -4.5], "range": [6.5, 5.4, 4.5], "range_without_RPBE": [1.4, 1.1, 0.9]}}, "backward": {"rev-vdW-DF2_zero_point_change_to_the_top_eV": -0.02, "rev-vdW-DF2_prefactor_over_the_top_at_300_°C_per_s": "1.2e+12", "log10_rate_constant_per_s": {"rev-vdW-DF2": [-10.1, -6.2, -3.5], "r²SCAN+rVV10": [-11.1, -7.1, -4.2], "optB88-vdW": [-11.4, -7.3, -4.4], "RPBE": [-12.5, -8.2, -5.2], "range": [2.4, 2.0, 1.7], "range_without_RPBE": [1.3, 1.1, 0.9]}}, "from_the_gas": {"about": "Of an ideal gas that is trapped at every collision, and then either leaves or takes this step, on 15 sites a nm². It assumes a free way to where the path begins, which may be a ready hole in the layer, so the real chance may be orders of magnitude lower.", "collisions_per_site_and_s_at_10_Pa": [6900.0, 6300.0, 5800.0], "log10_chance_per_collision_if_the_way_in_is_free": {"rev-vdW-DF2": [-15.9, -13.8, -12.3], "r²SCAN+rVV10": [-17.0, -14.7, -13.0], "optB88-vdW": [-15.6, -13.5, -12.0], "RPBE": [-31.5, -26.6, -23.2], "range": [15.9, 13.1, 11.2], "range_without_RPBE": [1.4, 1.2, 1.0]}}}, "in_rev-vdW-DF2": {"apart": {"SiHCl3*": "it lies clear of the slab", "Cl*": "Cl to 1 Si", "SiHCl2*": "Si to 1 Si"}, "along_the_path": {"before": {"eV_against_the_top_on_the_structures_mesh": -1.46, "parting_Si2–Cl4_Å": 2.06, "bonded": "no bond to the slab"}, "top": {"eV_against_the_top_on_the_structures_mesh": 0.0, "parting_Si2–Cl4_Å": 2.35, "bonded": "Si to 1 Si; Cl to 1 Nb"}, "after": {"eV_against_the_top_on_the_structures_mesh": -1.53, "parting_Si2–Cl4_Å": 3.25, "bonded": "Si to 1 Si; Cl to 1 Nb and 2 Si"}}, "at_the_top": {"bonds_to_the_slab_Å": {"Si2–Si(s)": [2.51], "Cl4–Nb(s)": [2.94]}, "own_bonds_Å": {"Cl1–Si2": 2.07, "Si2–H3": 1.5, "Si2–Cl4": 2.35, "Si2–Cl5": 2.1}, "bader_charge_e": -0.44, "bader_charges_e": {"Cl1": -0.74, "Si2": 2.27, "H3": -0.59, "Cl4": -0.64, "Cl5": -0.73}, "work_function_eV": {"the_layer_alone": 4.75, "with_it": 5.08}, "wavenumbers_cm-1": "100i 43 64 75 94 124 163 192 225 234 437 509 624 804 2046", "to_the_nearest_spectators_Å": ["Cl4–I(l) 3.15", "Cl4–I(l) 3.62", "Si2–I(l) 3.72"], "structure_Å": "Cl1 0.00 0.00 3.11; Si2 -0.59 -1.86 2.40; H3 -2.08 -1.94 2.57; Cl4 1.43 -2.44 1.34; Cl5 -0.11 -3.24 3.91; Si(s) -0.79 -1.53 -0.08; Nb(s) 1.25 -2.50 -1.59; I(l) 4.58 -2.40 1.42; I(l) 0.93 -6.02 1.35; I(l) -3.42 0.48 1.75"}}, "notes": ["The clean face's top is no saddle.", "The two faces' tops are bound in unlike ways, so their difference includes a change of path.", "In RPBE the reactant lies above the free molecule at this structure, so barriers and rates from that state mean little there."], "notes_on_the_results": {"doubts": ["SiHCl3*, with the layer, moves an atom of the slab by about 0.77 Å, so it doesn't simply lie on the face as that was cut."]}, "run_times": ["a search for a fragment's layers with the learned potential PET-MAD (103 atoms): 1,825 s on 16 vCPUs (AMD EPYC).", "anneals by molecular dynamics, and relaxations with a learned potential, and not DFT (95 atoms): 102 s on one shared H100.", "relaxations with a learned potential, and not DFT (95 atoms): 1 s on one shared H100.", "rev-vdW-DF2 relaxation of a slab in our DFT code, 5 runs (95 atoms): 98 to 222 s each on 16 vCPUs (AMD EPYC, Intel Xeon).", "rev-vdW-DF2 single point on a slab in our DFT code, with a search for lower electronic states, 3 runs (95 to 100 atoms): 25 to 452 s each on 16 vCPUs (AMD EPYC, Intel Xeon).", "a search for a fragment's poses with the learned potential PET-MAD (92 atoms): 611 s on 16 vCPUs (AMD EPYC).", "a search for a step's saddles with the learned potential PET-MAD, 2 runs (92 to 100 atoms): 1,886 to 2,884 s each on 16 vCPUs (AMD EPYC, Intel Xeon).", "a search for a fragment's poses among spectators with the learned potential PET-MAD (100 atoms): 411 s on 16 vCPUs (AMD EPYC).", "rev-vdW-DF2 search for a saddle and its ends in our DFT code, with the learned potential PET-MAD choosing the steps (100 atoms): 524 s on 16 vCPUs (AMD EPYC).", "r²SCAN+rVV10 single point on a slab in our DFT code, with a search for lower electronic states, 2 runs (95 to 100 atoms): 170 to 285 s each on 16 vCPUs (AMD EPYC, Intel Xeon).", "optB88-vdW single point on a slab in our DFT code, with a search for lower electronic states, 2 runs (95 to 100 atoms): 53 to 76 s each on 16 vCPUs (AMD EPYC).", "RPBE single point on a slab in our DFT code, with a search for lower electronic states, 2 runs (95 to 100 atoms): 53 to 187 s each on 16 vCPUs (AMD EPYC, Intel Xeon).", "rev-vdW-DF2 force constants of an adsorbate by finite differences in our DFT code (100 atoms): 881 s on 16 vCPUs (Intel Xeon)."]}